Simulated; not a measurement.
{"formula": "BaSrCaMoO6", "space_group": "F-43m", "property": "elastic stiffness", "method": {"name": "r²SCAN, from the stresses under small strains with the atoms relaxed, at 0 K", "program": "our DFT code", "known_error": "In our tests of r²SCAN on semiconductors and insulators without moments, the bulk modulus was typically 6% from the measured one (167 crystals), and the shear modulus 4%, mostly too high (57)."}, "notes": ["These calculations were built for searches that have targets. A number that is said to meet or count for no target, or not to be judged, is one that we don't rely on.", "The remaining notes are on the crystal's structure and ground state.", "The gap in r²SCAN is typically 20 to 30% too narrow, by our tests."], "caution": "Some of these results are doubtful; see the notes after them.", "structure": {"cell": {"a": 8.322}, "sites": [["Ba", "4a", 0, 0, 0], ["Sr", "4b", 0.5, 0.5, 0.5], ["Ca", "4c", 0.25, 0.25, 0.25], ["Mo", "4d", 0.75, 0.75, 0.75], ["O", "24g", 0.5201, 0.25, 0.25]], "relaxed_in": "r²SCAN", "starting_structure": "a calculated one from the Materials Project"}, "values": {"bulk_modulus_GPa": null, "shear_modulus_GPa": null, "young_modulus_GPa": null, "poisson_ratio": null, "elastically_stable": null, "elastic_constants_GPa": null, "density_g_per_cm3": 5.27}, "ground_state": {"method": "r²SCAN", "program": "our DFT code", "energy_above_hull_meV_per_atom": 37, "magnetic_order": "none"}, "repeats": [{"of": "small strains", "report": ["Where the record gives no value, any figure that this repeat has for it isn't a value either.", "VASP relaxed and strained the crystal again, in r²SCAN.", "Stiffness: a strain of about 1% moves atoms by up to 0.21 Å, too far for the stresses to be taken as linear in it, so there are no reliable elastic constants. The crystal is very soft along that motion, or unstable. Atoms of the site Sr move furthest, one of them roughly along b, under the strain ε₂ = +1%, ε₅ = +1.5%.", "A linear fit to the stresses all the same gives, in GPa, C₁₁ = 217, C₁₂ = 56.1, C₄₄ = 4.4 (atoms relaxed under strains of about 1%). Hill's mean of those gives a bulk modulus of 110 GPa and a shear modulus of 21.0 GPa. These numbers may be far off, and count for no target."], "run_times": {"this_calculation": ["The learned potential PET-OMat, finite-difference Hessian to precondition DFT's relaxation, 3 runs (10 atoms): 8 to 9 s each on 4 vCPUs (AMD EPYC), summing to 25 s."]}}], "notes_on_the_results": {"notes": ["A strain of about 1% moves atoms by up to 0.22 Å, too far for the stresses to be taken as linear in it, so there are no reliable elastic constants. The crystal is very soft along that motion, or unstable. Atoms of the site Sr move furthest, one of them roughly along b, under the strain ε₂ = +1%, ε₅ = +1.5%.", "A linear fit to the stresses all the same gives, in GPa, C₁₁ = 217, C₁₂ = 56.4, C₄₄ = 3.7 (atoms relaxed under strains of about 1%). Hill's mean of those gives a bulk modulus of 110 GPa and a shear modulus of 20.2 GPa. These numbers may be far off, and don't count as results."]}, "run_times": {"this_property": ["Our DFT code, r²SCAN relaxation in a fixed cell for the elastic constants, 2 runs (10 atoms, 5×5×5 k-mesh, 8 steps): 23 to 30 s each on 4 vCPUs (AMD EPYC 9R45)."]}}